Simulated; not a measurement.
{"formula": "YCoO3", "space_group": "Pnma", "property": "Bader charges", "method": {"name": "r²SCAN+U (U = 2.3 eV on Co), with Bader's analysis of the density", "program": "our DFT code", "known_error": "In our tests on over 100 crystals, our DFT code's and VASP's mean charges of an element differed by 0.01 e in the median, and by about 0.3 e at most, in perchlorates, where our DFT code's match a calculation with all the electrons."}, "notes": ["A Bader charge is not an oxidation state: in a salt it's usually smaller, and in an alloy it also counts how the atoms share the space.", "Our own script averages the atoms' charges, and gives any maximum of the density on a bond between two like atoms of a non-metal or metalloid to those atoms.", "The remaining notes are on the crystal's structure and ground state.", "A real form can lie above another if it is made at high pressure or temperature. DFT can also misrank two forms, as r²SCAN puts rutile above anatase, and hcp Co above bcc.", "In a compound of low-spin Fe, Co or Ni without moments, the gap in r²SCAN+U can be too wide as well as too narrow."], "caution": "The crystal's structure or ground state is in some doubt; see the notes after the results.", "structure": {"cell": {"a": 5.405, "b": 7.372, "c": 5.144}, "sites": [["Y", "4c", 0.0678, 0.25, 0.4825], ["Co", "4a", 0, 0, 0], ["O", "4c", 0.4737, 0.25, 0.5961], ["O", "8d", 0.2004, 0.5488, 0.6956]], "relaxed_in": "r²SCAN+U (U = 2.3 eV on Co)", "starting_structure": "a calculated one from the Materials Project"}, "values": {"mean_charges_e": {"Y": 2.25, "Co": 1.5, "O": -1.25}, "mean_basin_volumes_Å3": {"Y": 11.6, "Co": 7.2, "O": 10.8}}, "ground_state": {"method": "r²SCAN+U", "program": "our DFT code", "energy_above_hull_meV_per_atom": 17, "magnetic_order": "none"}, "notes_on_the_results": {"notes": ["The remaining notes are on the crystal's structure and ground state.", "The crystal's relaxation began in space group P-1 with 20 atoms in the primitive cell, and ended within 0.03 Å of the higher symmetry of space group Pnma.", "The crystal lies 17 meV per atom above another structure of this formula, one from our own calculations in space group P2_1/m."]}, "run_times": {"this_property": ["Our DFT code, r²SCAN+U single point with Bader charges (20 atoms, 200 k-points): 41 s on 4 vCPUs (AMD EPYC)."]}}